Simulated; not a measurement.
{"formula": "CaMn2Ge2", "space_group": "I4/mmm", "property": "pair of antisites", "of": {"defect": "Ge and Mn on each other's sites", "charge": 0}, "method": {"name": "r²SCAN supercell, relaxed in a fixed cell", "program": "dft", "known_error": "It wasn't checked against measurement; in our tests larger cells changed it by up to 0.52 eV, and may change it by more where the two atoms aren't neighbours or leave their sites."}, "notes": ["Two nearby atoms of unlike elements, from among Ca, Ge and Mn, were exchanged in an antiferromagnetic supercell of 50 atoms that repeats every 9.4 Å, and all atoms were relaxed in the fixed cell.", "The remaining notes are on the crystal's structure and ground state.", "r²SCAN can give a metal moments that are too large, or that the real one lacks, and can choose the wrong order.", "r²SCAN's large moments on Mn made several metals' volumes over 5% too large in our tests."], "values": {"energy_to_exchange_two_nearby_atoms_eV": 2.6}, "structure": {"cell": {"a": 4.19, "c": 10.767}, "sites": [["Ca", "2a", 0, 0, 0], ["Mn", "4d", 0, 0.5, 0.25], ["Ge", "4e", 0, 0, 0.3826]], "relaxed_in": "r²SCAN", "starting_structure": "a measured one from the Crystallography Open Database"}, "ground_state": {"method": "r²SCAN", "program": "dft", "energy_above_hull_meV_per_atom": 0, "magnetic_order": "antiferromagnetic"}, "notes_on_the_results": {"notes": ["The cheapest pair that stays exchanged is Ge–Mn (2.53 Å), whose exchange takes 2.60 eV.", "The mean distance to the atoms that were nearest to each site goes from 2.53 to 2.53 Å with Mn on Ge's site (2 Ge and 3 Mn, which end at 2.46 to 2.68 Å) and from 2.53 to 2.57 Å with Ge on Mn's site (1 Mn and 3 Ge, which end at 2.46 to 2.61 Å).", "The exchanged atoms' moments: Mn +3.6 μB, against +3.7 on its own site. Each is counted in a sphere whose size follows the atom's shortest bond, so part of a change can come from that. It has a net moment of 0.45 μB.", "A learned potential (PET-OMat) gave DFT its first guesses, and found no other low minimum by pushing the atoms around this pair, leaving aside any in which it goes back. Also relaxed: Ca–Ge (4.12 Å), 4.33 eV higher. Ca–Ge (3.22 Å) doesn't count, since on relaxing one of the two atoms goes back to its own site. A further pair was relaxed only with that potential, which puts Ca–Mn (3.41 Å) higher, though it can misrank them."]}, "run_times": {"this_property": ["The learned potential PET-OMat, relaxations of a supercell with an antisite pair, 2 runs (50 atoms): 30 s (3 defect positions) and 45 s (1 defect position) on 16 vCPUs (AMD EPYC).", "r²SCAN relaxation in a fixed cell, 5 runs (50 atoms, 18 k-points, spin-polarised): from 98 s (4 steps) to 4.5 min (13 steps) on 16 vCPUs (AMD EPYC), summing to 15 min.", "r²SCAN single point, 3 runs (50 atoms, spin-polarised): from 82 s (18 k-points) to 10 min (168 k-points) on 16 vCPUs (AMD EPYC), summing to 20 min.", "r²SCAN single point (5 atoms, 1,680 k-points, spin-polarised): 27 s on 16 vCPUs (AMD EPYC).", "r²SCAN single point (5 atoms, 180 k-points, spin-polarised): 23 s on 4 vCPUs (Intel Xeon).", "Together these used 9.8 vCPU-hours.", "Its runs, timed or not, include those on the perfect crystal."]}}